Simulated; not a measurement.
{"formula": "Fr2MnCl5", "space_group": "I4mm", "property": "magnetic ordering temperature, exchange couplings and magnons", "method": {"name": "r²SCAN+U+rVV10 (U = 1.7 eV on Mn) fit to collinear orders' energies, with a classical Monte Carlo", "program": "The DFT code and UppASD 6.0.2", "known_error": "On oxides and fluorides with a U it was mostly too low, and came within a quarter of the measured ordering temperature for 7 of 9 in our first test but only 1 of 11 in a second, where it gave 0.1 to 2 times the measured one, and it was far too high for a ferromagnetic iodide."}, "notes": ["The couplings are from the energies of collinear orders, with the relaxed crystal held. 10 runs were made, in cells of up to 32 atoms. The k-meshes have 16 to 36 points.", "The Curie–Weiss temperature is much rougher than an ordering temperature, and can have the wrong sign where couplings compete.", "A coupling's neighbours are the number of such pairs that an atom of its first site has, on average.", "With the same couplings, quantum spins S would have mean-field and Curie–Weiss temperatures (S + 1)/S times as large as these classical ones.", "With a U the couplings and magnons may still be too strong. Classical spins order too low, which can hide that in the temperature.", "The values leave out spin–orbit coupling.", "The remaining notes are on the crystal's structure and ground state.", "Nearly all the compounds of Fr from which the hull is built are copies of like elements' compounds, so a missing competing phase is likelier than usual.", "In our tests on five chlorides and bromides, the gap in r²SCAN with a U was up to 1.5 eV too narrow.", "r²SCAN+U+rVV10 can choose the wrong magnetic order, or give one to a crystal that really has none."], "structure": {"cell": {"a": 7.339, "c": 10.154}, "sites": [["Fr", "4b", 0, 0.5, 0], ["Mn", "2a", 0, 0, 0.2179], ["Cl", "2a", 0, 0, 0.9833], ["Cl", "8c", 0.2192, 0.2192, 0.2539]], "relaxed_in": "r²SCAN+U+rVV10 (U = 1.7 eV on Mn)", "starting_structure": "a guess, made by putting other elements into another crystal's structure, with its cell estimated from like compounds, by learned potentials and a fit to DFT's volumes"}, "values": {"curie_temperature_K": 19, "mean_field_temperature_K": 24, "curie_weiss_temperature_K": 24, "model_keeps_the_order": true, "magnon_bandwidth_meV": 6.3, "spin_wave_stiffness_meV_Å2": 26, "exchange_stiffness_pJ_per_m": 0.15, "mean_spins_with_what_they_induce_μB": {"Mn": 4.0}, "chief_couplings": [{"pair": "Mn–Mn", "distance_Å": 7.26, "neighbours": 8, "J_meV": 0.79}, {"pair": "Mn–Mn", "distance_Å": 7.34, "neighbours": 4, "J_meV": -0.02}]}, "ground_state": {"method": "r²SCAN+U+rVV10", "program": "dft", "energy_above_hull_meV_per_atom": 23, "magnetic_order": "ferromagnetic"}, "notes_on_the_results": {"notes": ["They are fitted to E = −Σ J e·e over pairs of unit vectors, so a positive J favours parallel spins. There are 2 couplings, out to 7.3 Å, which take in those of longer bonds. The fit misses the energies by 0.01 meV per spin, where those energies span 6.3 meV per spin.", "All of one atom's couplings add up to: Mn +6.25 meV.", "In the model this order is stable against every small turn, so no spiral, canting or other order lies lower.", "The magnons are from linear spin-wave theory without anisotropy. Their stiffness is the geometric mean of three principal values that run from 21 to 41 meV Å²."]}, "run_times": {"this_property": ["r²SCAN+U+rVV10 single point, 8 runs (spin-polarised): from 35 s (16 atoms, 32 k-points) to 4.2 min (32 atoms, 16 k-points) on 16 vCPUs (Intel Xeon), summing to 16 min.", "r²SCAN+U+rVV10 single point, 2 runs (16 atoms, 36 k-points, spin-polarised): 2.2 to 3.1 min each on 4 vCPUs (Intel Xeon).", "UppASD, classical Heisenberg Monte Carlo temperature scan with the model's ground state and spin waves (1 spin and 6 couplings per cell, supercells of some thousands of spins): 18 s on 16 vCPUs (AMD EPYC).", "Together these used 4.8 vCPU-hours."]}}